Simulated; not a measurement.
{"formula": "Fe3Sn", "space_group": "I4/mmm", "property": "Bader charges", "method": {"name": "r²SCAN, with Bader's analysis of the density", "program": "our DFT code", "known_error": "In our tests on over 100 crystals, our DFT code's and VASP's mean charges of an element differed by 0.01 e in the median, and by about 0.3 e at most, in perchlorates, where our DFT code's match a calculation with all the electrons."}, "notes": ["A Bader charge is not an oxidation state: in a salt it's usually smaller, and in an alloy it also counts how the atoms share the space.", "Our own script averages the atoms' charges, and gives any maximum of the density on a bond between two like atoms of a non-metal or metalloid to those atoms.", "Electrons between the atoms, as in an electride, count as an atom's unless the density has a maximum there.", "The values leave out spin–orbit coupling.", "The remaining notes are on the crystal's structure and ground state.", "r²SCAN puts the magnetic metals Cr, Fe and Co too low in energy beside many of their compounds, so one that has been made can seem unstable, most of all where that element is among its competing phases. r²SCAN puts grey tin, the reference for Sn, about 0.1 eV per atom too far below white tin, the metal (against the real difference in Mehl et al., arXiv:2010.07168). So a metal's formation energy can be about 0.1 eV too high for each Sn atom, as our fit to measured intermetallics also finds, with a wide scatter. That changes its energy above the hull only where elemental Sn is a competing phase.", "r²SCAN can give a metal moments that are too large, or that the real one lacks, and can choose the wrong order."], "structure": {"cell": {"a": 3.99, "c": 6.988}, "sites": [["Fe", "2a", 0, 0, 0], ["Fe", "4d", 0, 0.5, 0.25], ["Sn", "2b", 0, 0, 0.5]], "relaxed_in": "r²SCAN", "starting_structure": "a calculated one from the Open Quantum Materials Database"}, "values": {"mean_charges_e": {"Fe": 0.03, "Sn": -0.1}, "mean_basin_volumes_Å3": {"Fe": 12.6, "Sn": 17.7}}, "ground_state": {"method": "r²SCAN", "program": "our DFT code", "energy_above_hull_meV_per_atom": 119, "magnetic_order": "ferromagnetic"}, "notes_on_the_results": {"notes": ["The remaining notes are on the crystal's structure and ground state.", "Another structure of this formula, a measured one (COD 1538363) in space group P6_3/mmc, lies 54 meV per atom below the crystal."]}, "run_times": {"this_property": ["Our DFT code, r²SCAN single point with Bader charges (4 atoms, 3,888 k-points, spin-polarised): 77 s on 4 vCPUs (AMD EPYC)."]}}